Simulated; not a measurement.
{"property": "capture of carriers at a defect's level", "host": "diamond", "formula": "C", "space_group": "Fd-3m", "defect": "Be on a site of C next to Mg on a site of C", "symbol": "Be_C–Mg_C", "level": "(-1/-2)", "series": ["Capture at the levels of Be_C–Mg_C in diamond", "Capture at the (-1/-2) level of Be_C in diamond, alone and with a neighbouring defect", "Capture at the (-1/-2) level of Mg_C in diamond, alone and with a neighbouring defect"], "method": "Every value is calculated by DFT, and not measured, in our plane-wave PAW DFT code. Each is under its method's name: the screened hybrid HSE06; DD-r²SCAN, which is r²SCAN with a share of 1/ε∞ = 0.173 of unscreened exact exchange; the middle-range hybrid HISS; or plain r²SCAN, whose gap is too narrow. The cell has 216 sites, on r²SCAN's lattice, with a shifted 2×2×2 k-mesh and smooth cutoffs centred on 390 eV (HSE06, DD-r²SCAN, HISS and r²SCAN). Each charge's start came from a search of many sites, shapes and spins in r²SCAN and HSE06, on an earlier build. HSE06 relaxed those starts. To find two states that a downhill path joins, one charge's structure is then given the other charge and relaxed. Each method relaxed both states at those spins, and followed each along the line through the minima, with closed shells kept unpolarised. Lower electronic states were searched for at both minima's structures, and not at the other points. The points take a looser SCF tolerance than the default, which moved a test's energy by under 0.2 meV. Where the carrier leaves its orbital on the defect, the difference of the two curves is extended as a straight line. Levels have Kumagai and Oba's correction (Phys. Rev. B 89, 195205), and count from that method's own band edges. Cross-sections follow Alkauskas, Yan and Van de Walle (Phys. Rev. B 90, 075202), on each method's anharmonic curves. All take HSE06's electron–phonon coupling with the bands within 26 meV of the edge, uncorrected for the cell's charge, and a point charge's Sommerfeld factor at HSE06's harmonic mean mass. That analysis is by our own code. There is no spin–orbit coupling, dispersion term, vibrational entropy or narrowing of the gap by vibrations.", "lab_check": {"result": "This kind missed most of the marks that were set before it was compared with measurements. Only its levels passed. The figures are HSE06's, mostly for Si, Ge and GaN, and no gate oxide or silicon nitride was checked.", "levels": "Passed in HSE06 and DD-r²SCAN, and missed in the other two. 55 of 57 were found, and missed by 0.13 eV on average (10% of the gap), and by up to 0.67. DD-r²SCAN's missed by 0.13, HISS's by 0.18 and r²SCAN's by 0.28. Differences within a host missed by 0.14 eV, which is 90% of their mean size, though those over 0.2 eV had the right sign in 93% of pairs. The only three in oxides (Ga₂O₃ and ZnO) were all about 0.4 eV too shallow (34 to 71% of their depth). HSE06's gaps of GaN and AlN are 8% too narrow, and the other hybrids' 5 to 16% too wide. Oxides' gaps may be further off.", "relaxation_energies": "Missed. 20 were too large by 0.17 eV on average (53% of the measured mean), as an offset and not a factor, and the other hybrids' were larger still. In GaN about 0.07 eV of that comes from how the measured ones are defined. Changes within a host were good to 28%, and those over 0.1 eV had the right sign in 96% of pairs. Ten phonon energies were 37% too low, largely as they leave out the ions beyond the cell.", "light": "Missed. All 16 energies were too low, by 0.45 eV on average (17%; DD-r²SCAN's missed by 12% and HISS's by 11%) and by up to 1.3 in ZnO, though changes over 0.2 eV within a host all had the right sign. Ten widths in GaN were within 11% on average, but their order was unreliable.", "cross_sections": "Missed badly. 30 of 44 got a value. The 16 that release under three times their relaxation energy were off by a median factor of 10, and by up to 10⁵. The other 14 were off by a median factor of about 6,000, and by up to 10¹⁰ or more, nearly all too low, as were all 7 at attractive centres.", "barriers": "Missed. The cross-sections' own had a value for only 11, which missed by 0.02 eV on average, or as much as their size. Of the 16 classical barriers on the curves, 8 were under 0.1 eV, and the rest were 0.12 to 2.3 eV. So a high barrier or a small cross-section here doesn't show that the real capture is slow."}, "known_error": "A random sample, of 69 levels of 25 defects, was repeated in HSE06 in a cell about twice as large, at one k-point. In gaps over 2 eV the levels moved by 0.3% of the gap on average, the relaxation energies by 1.5% of their mean and the barriers by 5% of theirs. In narrower gaps those were 1.3%, 7% and 27%, the last mostly in a few cases. Cross-sections typically moved under twofold, but at worst by over 10⁵ (in Ge). By the later, fuller set of those repeats, about one in nine distances between the minima, and one in seven Huang–Rhys factors, moved by 10% or more. Searching 26 crossings in all coordinates changed their barriers by about 20% of their mean, and lowered 5 by over 0.1 eV. In a small cell, VASP's HSE06 repeated 172 sums of the two relaxation energies to 0.3% of their mean in the wider gaps, and to 0.5% in the narrower. In one more it ended in another electronic state, and was 55% higher. A barrier that rests on an extended curve is rough. Searching 61 defects again, with three times the random moves, found a lower state at 7 of their 183 stable charges (4%).", "definitions": "Q is the mass-weighted distance along the straight line from the higher charge's minimum (x = 0) to the lower's (x = 1). A charge's relaxation energy is its energy at the other's structure above its own minimum. Its phonon energy is from the cell's curvature along Q about that minimum, and its Huang–Rhys factor counts the phonons in its relaxation. A barrier on the curves is the least classical energy at which the two states meet, with the carrier at its band's edge. Tunnelling or a crossing off the line can make a real activation energy far lower, and a repulsive centre's field adds to it. Marcus's is (released − λ)²/4λ, for the mean relaxation energy λ, where the two are within twofold. A capture is inverted if it releases more than the final charge's relaxation energy. Light's energies are vertical ones, between the level and that band's edge. They're given where they lie in the gap and both charges keep the carrier on the defect, and don't show that it glows. A width is at half height, for a Gaussian. It takes one vibration along the line for all those in the cell, and so is narrower than they would give wherever soft and stiff ones both take part. A cross-section is for direct capture by many phonons alone, into one final structure, and is the coefficient over √(3kT/m), with the density-of-states mass. It leaves out capture through excited or hydrogen-like states, other vibrations, Auger capture and light, so a real one can be far larger. The carrier is taken to be in its band, though many oxides trap holes by themselves. A host's atom between the sites, with an empty site beside it, has sometimes just swung aside by about 1 Å, with its bonds whole. A small v is a vacancy.", "band_gap_eV": {"HSE06": 5.29, "DD-r²SCAN": 5.59, "HISS": 6.02, "r²SCAN": 4.36}, "level_above_valence_band_eV": {"HSE06": 3.16, "DD-r²SCAN": 3.29, "HISS": 3.46, "r²SCAN": 2.73}, "distance_between_the_minima_u½Å": {"HSE06": 0.55, "DD-r²SCAN": 0.55, "HISS": 0.58, "r²SCAN": 0.51}, "longest_move_of_an_atom_Å": {"HSE06": 0.08, "DD-r²SCAN": 0.08, "HISS": 0.08, "r²SCAN": 0.07}, "states": [{"charge": -1, "net_spin_μB": 1, "structure_in_HSE06": "One Be lies 0.88 Å from a 4-fold site of C, with 6 C at 1.62 to 1.92 Å and 1 Mg at 1.91 Å. One Mg lies 0.51 Å from a 4-fold site of C, with 1 Be at 1.91 Å and 8 C at 1.94 to 2.57 Å. Those two atoms are 1.91 Å apart.", "relaxation_energy_eV": {"HSE06": 0.17, "DD-r²SCAN": 0.19, "HISS": 0.22, "r²SCAN": 0.1}, "phonon_energy_meV": {"HSE06": 68, "DD-r²SCAN": 71, "HISS": 72, "r²SCAN": 68}, "Huang_Rhys_factor": {"HSE06": 2.5, "DD-r²SCAN": 2.6, "HISS": 3.0, "r²SCAN": 1.5}}, {"charge": -2, "net_spin_μB": 0, "structure_in_HSE06": "One Be lies 0.82 Å from a 4-fold site of C, with 6 C at 1.61 to 1.95 Å and 1 Mg at 1.92 Å. One Mg lies 0.44 Å from a 4-fold site of C, with 1 Be at 1.92 Å and 11 C at 1.92 to 2.60 Å. Those two atoms are 1.92 Å apart. Only an atom's twelve nearest neighbours are counted, and others may be as near as the last.", "relaxation_energy_eV": {"HSE06": 0.18, "DD-r²SCAN": 0.2, "HISS": 0.23, "r²SCAN": 0.16}, "phonon_energy_meV": {"HSE06": 72, "DD-r²SCAN": 76, "HISS": 77, "r²SCAN": 72}, "Huang_Rhys_factor": {"HSE06": 2.6, "DD-r²SCAN": 2.6, "HISS": 3.0, "r²SCAN": 2.2}}], "electron_capture": {"reaction": "Be_C–Mg_C(-1) + e⁻ → Be_C–Mg_C(-2)", "centre": "repulsive", "energy_released_eV": {"HSE06": 2.13, "DD-r²SCAN": 2.3, "HISS": 2.56, "r²SCAN": 1.62}, "barrier_on_the_curves_eV": {"HSE06": "over 2.5", "DD-r²SCAN": "over 2.5", "HISS": "over 2.5", "r²SCAN": "over 2.5"}, "Marcus's_barrier_eV": {"HSE06": "over 2.5", "DD-r²SCAN": "over 2.5", "HISS": "over 2.5", "r²SCAN": "over 2.5"}, "emitted_light_eV": {"HSE06": 1.95, "DD-r²SCAN": 2.1, "HISS": 2.33, "r²SCAN": 1.47}, "its_width_at_0_K_eV": {"HSE06": 0.27, "DD-r²SCAN": 0.29, "HISS": 0.31, "r²SCAN": 0.25}, "absorbed_light_that_frees_the_carrier_eV": {"HSE06": 2.31, "DD-r²SCAN": 2.48, "HISS": 2.78, "r²SCAN": 1.73}, "doubts_on_the_cross_section": "In HSE06 the capture releases over three times its relaxation energy, where one vibration gives far too little, and other routes usually take over. The coupling is that of one of several orbitals of nearly the same energy, so the carrier's own may differ.", "direct_multiphonon_cross_section_at_300_K_cm²": {"HSE06": "under 1e-24", "DD-r²SCAN": "under 1e-24", "HISS": "under 1e-24", "r²SCAN": "under 1e-24"}, "in_HSE06": {"coupling_eV_per_u½Å": 0.022, "coupling_taken_at": "Be_C–Mg_C(-2)", "Sommerfeld_factor_at_300_K": 0.00065}}, "hole_capture": {"reaction": "Be_C–Mg_C(-2) + h⁺ → Be_C–Mg_C(-1)", "centre": "attractive", "energy_released_eV": {"HSE06": 3.16, "DD-r²SCAN": 3.29, "HISS": 3.46, "r²SCAN": 2.73}, "barrier_rests_on_an_extended_curve_in": "HSE06, DD-r²SCAN and HISS", "barrier_on_the_curves_eV": {"HSE06": "over 2.5", "DD-r²SCAN": "over 2.5", "HISS": "over 2.5", "r²SCAN": "not found, as the level stops moving"}, "Marcus's_barrier_eV": {"HSE06": "over 2.5", "DD-r²SCAN": "over 2.5", "HISS": "over 2.5", "r²SCAN": "over 2.5"}, "emitted_light_eV": {"HSE06": 2.99, "DD-r²SCAN": 3.11, "HISS": 3.24, "r²SCAN": 2.63}, "its_width_at_0_K_eV": {"HSE06": 0.25, "DD-r²SCAN": 0.27, "HISS": 0.29, "r²SCAN": 0.13}, "absorbed_light_that_frees_the_carrier_eV": {"HSE06": 3.34, "DD-r²SCAN": 3.49, "HISS": 3.69, "r²SCAN": 2.89}, "doubts_on_the_cross_section": "In HSE06 the capture releases over three times its relaxation energy, where one vibration gives far too little, and other routes usually take over. An attractive centre often captures much faster through its hydrogen-like states.", "direct_multiphonon_cross_section_at_300_K_cm²": {"HSE06": "under 1e-24", "DD-r²SCAN": "under 1e-24", "HISS": "under 1e-24"}, "in_HSE06": {"coupling_eV_per_u½Å": 0.079, "coupling_taken_at": "Be_C–Mg_C(-1)", "Sommerfeld_factor_at_300_K": 32.0}}, "agreement_between_methods": {"the_level_lies": {"in the gap's upper half": "HSE06, DD-r²SCAN, HISS and r²SCAN"}, "the_lower_barrier_on_the_curves_is": {"neither, within 0.05 eV or both too high": "HSE06, DD-r²SCAN and HISS"}, "the_electron's_capture_is": {"inverted": "HSE06, DD-r²SCAN, HISS and r²SCAN"}, "the_hole's_capture_is": {"inverted": "HSE06, DD-r²SCAN, HISS and r²SCAN"}, "range_of_λ_among_the_hybrids_as_percent_of_its_mean": 24}, "atoms_in_HSE06": {"orbital_that_takes_the_carrier": "By Löwdin's projections at x = 0.5 and one k-point, which can make like atoms differ, it has 47% on C9 (mostly p), 12% on C7 (mostly p) and 9% on C8 (mostly p), and 7% on the half of the atoms that is furthest from the defect.", "bonds_and_near_distances_that_change_most_Å_from_-1_to_-2": ["C9–Mg1 2.007 → 1.923", "C3–Mg1 2.198 → 2.265", "C1–Mg1 2.228 → 2.265", "C2–Mg1 2.228 → 2.265", "C4–Be1 1.920 → 1.954", "C5–Be1 1.920 → 1.954"], "columns": "atom | place at x = 0, in Å from the defect's middle | move to x = 1, in Å | moments at x = 0 and 1, in μB", "nearest_atoms": ["Be1 | -0.56 -0.54 -0.54 | 0.04 0.03 0.03 | 0.00 0.00", "Mg1 | 0.56 0.54 0.54 | 0.01 0.05 0.05 | 0.06 0.00", "C1 | -1.00 0.95 -0.99 | 0.00 0.00 0.01 | 0.00 0.00", "C2 | -1.00 -0.99 0.95 | 0.00 0.01 0.00 | 0.00 0.00", "C3 | 0.93 -0.99 -0.99 | 0.01 0.01 0.01 | 0.01 0.00", "C4 | -1.86 -1.85 -0.01 | 0.00 0.01 0.00 | 0.00 0.00", "C5 | -1.86 -0.01 -1.85 | 0.00 0.00 0.01 | 0.00 0.00", "C6 | -0.03 -1.85 -1.85 | 0.00 0.01 0.01 | 0.00 0.00", "C7 | 1.80 1.86 -0.15 | 0.02 -0.02 -0.02 | 0.08 0.00", "C8 | 1.80 -0.15 1.86 | 0.02 -0.02 -0.02 | 0.08 0.00", "C9 | -0.17 1.86 1.86 | -0.01 -0.02 -0.02 | 0.38 0.00"]}, "curves_in_HSE06": {"columns": "x | Q in u½Å | the cell's energy in eV above its own minimum, of Be_C–Mg_C(-1) | of Be_C–Mg_C(-2). Brackets mark a point that the curve leaves out, as one charge's electrons are changing their state there or before it, and a dash one that wasn't obtained.", "points": ["-3.94 | -2.18 | 2.600 | 4.157", "-2.89 | -1.59 | 1.399 | 2.616", "-1.88 | -1.04 | 0.598 | 1.467", "-0.91 | -0.50 | 0.139 | 0.654", "0.00 | 0.00 | 0.000 | 0.184", "0.25 | 0.14 | 0.011 | 0.104", "0.50 | 0.28 | 0.043 | 0.046", "0.75 | 0.41 | 0.096 | 0.012", "1.00 | 0.55 | 0.172 | 0.000", "1.87 | 1.03 | (0.348) | 0.144", "2.76 | 1.52 | – | 0.609", "3.65 | 2.01 | – | 1.409", "4.56 | 2.52 | – | 2.610"]}, "host_crystal": {"primitive_cell_Å": ["0.0000 1.7799 -1.7799", "-1.7799 -1.7799 0.0000", "0.0000 1.7799 1.7799"], "supercell_matrix": [[-3, 0, 3], [-3, 0, -3], [-3, -6, -3]], "nearest_image_Å": 10.7, "means_over_directions_in_r²SCAN": {"optical_permittivity": 5.78, "static_permittivity": 5.78}, "masses_of_one_band_and_valley_in_HSE06": {"electron": {"density_of_states": 0.48, "harmonic_mean": 0.37}, "hole": {"density_of_states": 0.61, "harmonic_mean": 0.33}}}, "notes_on_the_results": {"notes_with_values_in_HSE06_unless_they_name_another_method": ["In r²SCAN the level stops moving along the line before it reaches the valence band. An excited state, which an extended curve may follow, or other motions could still take it there, so this doesn't show that holes are captured slowly."]}, "run_times": ["HSE06 relaxation and search for lower electronic states in our DFT code, 3 runs (216 atoms): 23 to 31 s each on one H100.", "HSE06 in our DFT code: both charges' relaxations, the points of both curves, and the searches for lower electronic states (216 atoms): 303 s on one H100.", "HSE06 relaxation of the perfect supercell, and band edges in the primitive cell, in our DFT code (216 atoms): 9 s on one H200.", "HSE06 electron–phonon couplings with the band edges in our DFT code (216 atoms): 133 s on one H100.", "DD-r²SCAN in our DFT code: both charges' relaxations, the points of both curves, and the searches for lower electronic states (216 atoms): 244 s on one H100.", "DD-r²SCAN relaxation of the perfect supercell, and band edges in the primitive cell, in our DFT code (216 atoms): 15 s on one H200.", "HISS in our DFT code: both charges' relaxations, the points of both curves, and the searches for lower electronic states (216 atoms): 294 s on one H100.", "HISS relaxation of the perfect supercell, and band edges in the primitive cell, in our DFT code (216 atoms): 27 s on one H200.", "r²SCAN in our DFT code: both charges' relaxations, the points of both curves, and the searches for lower electronic states (216 atoms): 888 s on 32 vCPUs (Intel Xeon 6975P-C).", "r²SCAN relaxation of the perfect supercell, and band edges in the primitive cell, in our DFT code (216 atoms): 27 s on 32 vCPUs (Intel Xeon)."]}